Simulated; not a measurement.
{"formula": "YAg5Se4", "space_group": "Immm", "property": "band gap", "method": {"name": "HSE06, without phonons or spin–orbit coupling, but for the values that name the coupling", "program": "dft", "known_error": "In our tests on 80 compounds of Cu or Ag, HSE06 missed the measured gap by 0.35 eV on average, and was usually too narrow."}, "notes": ["The change that spin–orbit coupling makes to the gap is from HSE06 made self-consistent with it."], "structure": {"cell": {"a": 4.197, "b": 7.76, "c": 14.552}, "sites": [["Ag", "2a", 0, 0, 0], ["Ag", "8l", 0, 0.2373, 0.3173], ["Y", "2d", 0.5, 0, 0.5], ["Se", "4h", 0, 0.2609, 0.5], ["Se", "4j", 0.5, 0, 0.3004]], "relaxed_in": "r²SCAN", "starting_structure": "a calculated one from the Alexandria database"}, "values": {"band_gap_eV": 0.55, "gap_type": "direct", "valence_top_at": "Γ", "conduction_bottom_at": "Γ", "least_direct_gap_eV": 0.55, "band_gap_with_spin_orbit_eV": 0.53, "least_direct_gap_with_spin_orbit_eV": 0.53}, "ground_state": {"method": "r²SCAN", "program": "dft", "energy_above_hull_meV_per_atom": 66, "band_gap_eV": 0.1, "magnetic_order": "none"}, "run_times": {"this_property": ["HSE06 single point with band energies, 4 runs (10 atoms): from 21 s (45 k-points, bands at 3 k-points) to 42 s (80 k-points, bands at 4 k-points) on 16 vCPUs (AMD EPYC), summing to 2.1 min.", "HSE06 single point, 2 runs (10 atoms): 15 s (45 k-points) and 27 s (80 k-points) on 16 vCPUs (AMD EPYC).", "r²SCAN+SOC single point with band energies (10 atoms, 48 k-points, with a search for the band edges over many further k-points): 18 s on 16 vCPUs (AMD EPYC).", "HSE06+SOC single point (10 atoms, 45 k-points): 2.2 min on 16 vCPUs (AMD EPYC).", "HSE06+SOC single point with band energies (10 atoms, 45 k-points, bands at 4 k-points): 1.9 min on 32 vCPUs (AMD EPYC).", "Together these used 2.5 vCPU-hours."]}}